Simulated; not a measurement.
{"material": "amorphous Bi₆₄Ba₃₆ oxide", "nominal_atomic_percent": {"Ba": 15.52, "Bi": 27.59, "O": 56.9}, "how_its_cells_were_made": "The learned potential PET-MAD-S 1.6 cooled 6 melts of about 101 atoms (starting temperature 4100 to 4300 K) at 90 to 96 K/ps, with its pressure corrected to DFT's, to 45% of their starting temperature, and then to 300 K in a few ps. VASP, in r²SCAN+rVV10 without spin, then relaxed each glass's atoms and volume at 0 K. Springs kept the hot anions from pairing. So fast a quench leaves more disorder than a real glass has, and the composition may really crystallise or unmix.", "cell": "Number 3 of 4. One cell's values scatter about the glass's.", "atoms_in_the_cell": {"Ba": 16, "Bi": 28, "O": 58}, "structure": {"method": "A learned potential's quench, last relaxed in r²SCAN+rVV10 by our DFT code.", "cubic_cell_side_angstrom": 12.962, "positions_angstrom": {"Ba": [[0.19, 1.35, 12.93], [3.29, 3.98, 0.45], [0.3, 8.41, 11.12], [2.46, 3.18, 6.26], [0.41, 9.76, 6.73], [1.19, 4.38, 10.3], [2.78, 10.15, 1.1], [7.21, 10.38, 0.97], [10.25, 2.02, 9.93], [5.52, 10.29, 4.51], [2.76, 6.2, 4.23], [10.35, 11.59, 4.15], [9.75, 5.11, 2.62], [7.21, 8.54, 9.51], [5.81, 2.12, 6.72], [7.06, 0.67, 10.87]], "Bi": [[9.24, 1.45, 0.85], [4.76, 0.15, 0.47], [10.42, 11.33, 8.73], [4.29, 10.84, 10.56], [2.92, 1.42, 3.0], [2.76, 12.58, 5.85], [11.29, 4.66, 12.43], [5.82, 4.28, 10.0], [5.59, 3.67, 3.27], [5.34, 7.08, 1.81], [10.63, 11.53, 12.23], [9.64, 2.41, 5.75], [11.88, 7.5, 4.46], [7.2, 4.17, 0.11], [4.13, 9.09, 7.53], [5.97, 6.43, 5.96], [6.84, 0.24, 3.33], [3.51, 1.77, 10.11], [12.69, 2.69, 3.71], [0.89, 11.77, 10.14], [3.67, 7.41, 11.55], [0.66, 6.53, 1.41], [12.4, 0.64, 7.1], [12.22, 4.98, 6.66], [3.38, 5.98, 8.07], [9.27, 7.58, 12.59], [7.22, 11.65, 7.86], [11.44, 9.14, 1.52]], "O": [[9.32, 8.59, 1.48], [5.49, 4.67, 1.49], [2.15, 2.32, 11.57], [4.9, 9.06, 2.41], [3.89, 4.17, 9.0], [0.39, 4.4, 4.94], [7.84, 11.41, 3.67], [7.86, 3.27, 1.86], [8.71, 2.69, 12.18], [5.7, 0.12, 5.05], [11.15, 9.17, 12.42], [8.27, 5.9, 0.64], [12.72, 11.72, 11.91], [12.88, 7.07, 6.3], [12.96, 10.17, 9.21], [0.89, 4.44, 7.81], [6.61, 2.55, 9.0], [1.37, 2.5, 2.09], [4.62, 5.62, 11.61], [11.5, 3.61, 1.22], [11.51, 6.8, 1.54], [2.77, 12.94, 1.17], [2.23, 10.29, 11.26], [11.01, 1.17, 4.81], [10.4, 4.08, 4.87], [2.48, 6.82, 9.88], [5.35, 6.78, 8.21], [3.33, 6.55, 1.73], [7.71, 8.73, 11.97], [3.28, 10.48, 6.18], [6.03, 9.76, 7.23], [10.83, 2.62, 7.41], [0.71, 7.59, 3.48], [11.98, 0.13, 9.18], [4.71, 2.09, 1.92], [8.72, 10.22, 7.82], [5.38, 12.08, 2.3], [12.11, 3.21, 11.2], [11.74, 9.52, 4.76], [3.59, 0.98, 7.15], [4.85, 10.93, 12.58], [4.99, 2.81, 11.28], [1.16, 12.21, 7.14], [5.56, 6.09, 3.78], [11.16, 11.88, 6.79], [4.37, 7.83, 5.78], [8.93, 12.84, 8.91], [10.81, 11.41, 1.34], [4.88, 8.66, 10.43], [7.75, 0.03, 0.38], [1.07, 1.49, 4.84], [3.5, 3.57, 3.78], [0.18, 5.78, 12.23], [10.62, 0.71, 12.3], [4.34, 0.1, 10.98], [6.62, 11.18, 9.79], [4.75, 4.78, 6.23], [0.84, 8.44, 0.66]]}}, "density": {"method": "The volume that VASP's r²SCAN+rVV10 gave after the learned potential's quench.", "known_error": "It was 4% from the measured density (root mean square) in 45 oxide glasses and dense films.", "g_per_cm3": 6.84}, "thermal_conductivity": {"method": "Calculated by the harmonic theory of Allen and Feldman, in r²SCAN+rVV10 without spin, by our plane-wave PAW DFT code. That relaxed the cell's atoms again at its volume, to 0.003 eV/Å, and found its force constants by perturbation theory, at 500 eV and Γ. They were interpolated to 4×4×4 wavevectors, with the long-ranged forces of the Born charges. A mode's diffusivity sums its couplings to the others by the heat flux, and we gave that sum's delta function a Gaussian's standard deviation of 0.6 meV, which is four spacings of the lower half of the modes. The modes have Bose–Einstein statistics, and the structure is frozen at every temperature. Anharmonicity, the long free paths of sound waves, any electrons' heat and a film's interfaces are left out.", "known_error": "It usually reads low, and it failed its check on films. For about 55 bulk oxide glasses at room temperature, it gave a median 0.8 of the measured value, and 0.65 to 1.1 for eight in ten. About a quarter of those were measured as diffusivities, which we multiplied by our own heat capacities. For 19 oxide and nitride films the median was 0.8 too, but that range was 0.5 to 1.6, and it predicted the changes between one laboratory's films no better than assuming none. In–Zn and In–Ga–Zn oxides read 0.45 to 0.75, and no oxide of Hf or Zr could be checked. Other temperatures are nearly unchecked, and the cold values can be much lower still, as Si₃N₄'s was at 100 K.", "at_300_k_w_per_m_k": 0.392, "along_x_y_and_z_at_300_k_w_per_m_k": [0.359, 0.433, 0.384], "by_temperature_w_per_m_k": {"100 K": 0.246, "150 K": 0.305, "200 K": 0.346, "250 K": 0.374, "300 K": 0.392, "400 K": 0.414, "500 K": 0.426, "600 K": 0.432}}, "dielectric_response": {"method": "Perturbation theory in r²SCAN+rVV10 by our DFT code, on a shifted 2×2×2 mesh, with the ions' part from the harmonic modes at Γ. One soft mode can dominate that part in a cell.", "known_error": "These weren't themselves checked against measurements. In 356 oxide cells both constants were a median 2% above those of a method in VASP, whose static constant erred by about 25% against measured oxides. That one was 1.6 to 1.8 times too high for five of nine films with much La or Zr, and only 0.4 to 0.6 of the four highest measured constants, those of Nb₂O₅, SrTa₂O₆, LaLuO₃ and a bismuth borate.", "electronic_dielectric_constant": 4.23, "static_dielectric_constant": 19.2, "mean_born_charges_e": {"Ba": 2.75, "Bi": 3.3, "O": -2.35}}, "notes_on_the_results": {"remarks": ["2 melts gave no relaxation. The relaxation stalled."]}, "run_times": ["r²SCAN+rVV10 relaxation, perturbation theory with a field and Allen–Feldman sums in our DFT code (102 atoms): 2,104 s on 16 vCPUs (AMD EPYC)."]}